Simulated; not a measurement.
{"formula": "C18F16", "space_group": "P-1", "property": "Bader charges", "method": {"name": "r²SCAN+rVV10, with Bader's analysis of the density", "program": "our DFT code", "known_error": "In our tests on over 100 crystals, our DFT code's and VASP's mean charges of an element differed by 0.01 e in the median, and by about 0.3 e at most, in perchlorates, where our DFT code's match a calculation with all the electrons."}, "notes": ["Sites are numbered by element in the order of the structure's list, and are given only where an element's atoms differ by 0.05 e or more.", "A Bader charge is not an oxidation state: in a salt it's usually smaller, and in an alloy it also counts how the atoms share the space.", "Our own script averages the atoms' charges, and gives any maximum of the density on a bond between two like atoms of a non-metal or metalloid to those atoms.", "The remaining notes are on the crystal's structure and ground state.", "In a crystal of molecules, the gap in r²SCAN+rVV10 was typically 35 to 45% narrower than by G₀W₀ in our tests."], "values": {"mean_charges_e": {"C": 0.59, "F": -0.66}, "charges_of_unlike_sites_e": {"C1": 0.67, "C2": 0.62, "C3": 0.1, "C4": 0.67, "C5": 0.64, "C6": 1.91, "C7": 0.24, "C8": 0.64, "C9": -0.17}, "mean_basin_volumes_Å3": {"C": 8.5, "F": 15.0}}, "structure": {"cell": {"a": 5.386, "b": 9.289, "c": 9.191, "alpha": 67.66, "beta": 73.32, "gamma": 75.63}, "sites": [["C", "2i", 0.063, 0.2477, 0.0166], ["C", "2i", 0.0793, 0.3563, 0.2121], ["C", "2i", 0.1402, 0.7078, 0.6841], ["C", "2i", 0.155, 0.8188, 0.8813], ["C", "2i", 0.1812, 0.3347, 0.0638], ["C", "2i", 0.1649, 0.8124, 0.3814], ["C", "2i", 0.2509, 0.6843, 0.5261], ["C", "2i", 0.2539, 0.7954, 0.7338], ["C", "2i", 0.4191, 0.5594, 0.5087], ["F", "2i", 0.0975, 0.1666, 0.6004], ["F", "2i", 0.1576, 0.2308, 0.8732], ["F", "2i", 0.1944, 0.4426, 0.2532], ["F", "2i", 0.2259, 0.9509, 0.3641], ["F", "2i", 0.2694, 0.9031, 0.9243], ["F", "2i", 0.2764, 0.7808, 0.2454], ["F", "2i", 0.3881, 0.3997, 0.9644], ["F", "2i", 0.4646, 0.8583, 0.6388]], "relaxed_in": "r²SCAN+rVV10", "starting_structure": "a measured one from the Crystallography Open Database"}, "ground_state": {"method": "r²SCAN+rVV10", "program": "our DFT code", "energy_above_hull_meV_per_atom": 340, "magnetic_order": "none"}, "notes_on_the_results": {"notes": ["The basins leave out 3% of the cell, where the density is under 0.001 electrons per bohr³.", "The remaining notes are on the crystal's structure and ground state.", "Its volume ends 9% smaller than in the measured structure from which it began. The calculation leaves out thermal and zero-point expansion."]}, "run_times": {"this_property": ["Our DFT code, r²SCAN+rVV10 single point with Bader charges (34 atoms, 96 k-points): 24 s on 16 vCPUs (AMD EPYC)."]}}